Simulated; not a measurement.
{"material": "amorphous Ba₀.₆In₀.₄O₁.₂ on 4H-SiC", "family": "amorphous insulators on GaN and silicon carbide", "design": {"channel": "4H-SiC", "host": "Ba", "guest": "In", "share": 0.4, "nitrogen": 0}, "what": "one periodic stack of amorphous Ba₀.₆In₀.₄O₁.₂ and 4H-SiC(0001), with two interfaces", "formula": "Ba24In16C120H24O60Si120", "method": "Quenched from the melt with the learned potential PET-MAD, and partly relaxed in r²SCAN with the channel's inner planes held. The barriers use this stack's line-up, HSE06 edges for the channel, and dielectric-dependent PBE0 edges for the vibrating glass. The channel is two mirrored halves, whose backs are capped with hydrogen and face each other across a gap.", "check_against_measurements": {"summary": "Barriers for holes were compared with 18 photoemission values from three groups, mostly of simple oxides on GaN. A change of insulator within one group's values was 0.63 eV off, against 1.03 eV for predicting no change, but among the metal oxides alone it was hardly better than predicting no change. Barriers for electrons failed the same check (1.6 eV off, no better than no change), and oxynitrides, the interface's own dipole and the other properties are unchecked.", "properties": {"barrier for holes": {"bar": "missed, with an error in a change of 0.63 eV, where 0.5 was allowed and predicting no change gives 1.03", "least_change_taken_as_resolved": "0.65 eV"}}, "failed": {"barrier for electrons": "an error in a change of 1.63 eV, against a bar of 0.50 and 1.60 for predicting no change"}}, "known_limit": "Against 12 measured cases on GaN and SiC, ten of this method's conduction edges were within about 0.8 eV, as often high as low. MgO's was about 3 eV too low, and that of an oxide of Al and Ti 1.5 eV too high. So a change in the barrier for electrons between insulators was no better than predicting none.", "caveats": ["By our own rule, a cell is partly crystallised if its cations' strongest Bragg peak is over half a perfect crystal's. Glassy ones have 0.15 to 0.4 of it, and some lie between.", "The hybrid's gaps of these glasses can miss those of real films by about 2 eV either way. Silica's is 9.9 eV against a measured 8.9 (Afanas'ev and Stesmans, 2000), and MgO's barriers on GaN are 2.3 eV for holes and 0.1 for electrons, against a measured 1.2 and 2.8 (Supardan and colleagues, 2019)."], "quench_ps": 13.8, "partly_crystallised": false, "strongest_bragg_peak_of_the_cations": 0.307, "barriers_ev": {"electrons": -0.938, "holes": 1.51}, "r2scan_gap_at_one_k_point_ev": 1.974, "largest_force_left_ev_angstrom": 0.327, "structure_from_learned_potential": {"lattice_angstrom": [[9.228, 5.328, 0.0], [-9.228, 5.328, 0.0], [0.0, 0.0, 48.501]], "sites_fractional": [["Si", 0.0, 0.5014, 0.5653], ["Si", 0.1684, 0.8386, 0.5656], ["Si", 0.9986, 0.0008, 0.5542], ["Si", 0.1622, 0.3339, 0.5634], ["Si", 0.3321, 0.6683, 0.568], ["Si", 0.3304, 0.1663, 0.5641], ["Si", 0.4978, 0.4998, 0.5667], ["Si", 0.6692, 0.8313, 0.5671], ["Si", 0.5016, 0.9988, 0.5653], ["Si", 0.6625, 0.3296, 0.5665], ["Si", 0.8317, 0.6648, 0.5658], ["Si", 0.8342, 0.1683, 0.5667], ["C", 0.1669, 0.6699, 0.5528], ["C", 0.3348, 0.002, 0.5519], ["C", 0.1668, 0.1686, 0.5505], ["C", 0.3319, 0.501, 0.553], ["C", 0.5015, 0.8316, 0.5532], ["C", 0.4979, 0.3334, 0.5525], ["C", 0.6653, 0.6648, 0.5529], ["C", 0.8313, 0.0012, 0.552], ["C", 0.668, 0.1666, 0.5527], ["C", 0.8306, 0.498, 0.5529], ["C", 0.9987, 0.8327, 0.5513], ["C", 0.9969, 0.3334, 0.5517], ["Si", 0.1675, 0.6674, 0.5138], ["Si", 0.3344, 0.0002, 0.5132], ["Si", 0.1681, 0.1681, 0.5115], ["Si", 0.3336, 0.5013, 0.5138], ["Si", 0.4997, 0.8321, 0.514], ["Si", 0.5004, 0.3337, 0.5135], ["Si", 0.6654, 0.6655, 0.5138], ["Si", 0.8311, 0.0001, 0.5123], ["Si", 0.6671, 0.1673, 0.5137], ["Si", 0.8321, 0.499, 0.5137], ["Si", 0.9996, 0.8316, 0.5121], ["Si", 0.9989, 0.3339, 0.5131], ["C", 0.1667, 0.5, 0.5002], ["C", 0.3333, 0.8333, 0.5002], ["C", 0.1667, 1.0, 0.5002], ["C", 0.3333, 0.3333, 0.5002], ["C", 0.5, 0.6667, 0.5002], ["C", 0.5, 0.1667, 0.5002], ["C", 0.6667, 0.5, 0.5002], ["C", 0.8333, 0.8333, 0.5002], ["C", 0.6667, 1.0, 0.5002], ["C", 0.8333, 0.3333, 0.5002], ["C", 0.0, 0.6667, 0.5002], ["C", 0.0, 0.1667, 0.5002], ["Si", 0.1667, 0.5, 0.4612], ["Si", 0.3333, 0.8333, 0.4612], ["Si", 0.1667, 1.0, 0.4612], ["Si", 0.3333, 0.3333, 0.4612], ["Si", 0.5, 0.6667, 0.4612], ["Si", 0.5, 0.1667, 0.4612], ["Si", 0.6667, 0.5, 0.4612], ["Si", 0.8333, 0.8333, 0.4612], ["Si", 0.6667, 1.0, 0.4612], ["Si", 0.8333, 0.3333, 0.4612], ["Si", 0.0, 0.6667, 0.4612], ["Si", 0.0, 0.1667, 0.4612], ["C", 0.1667, 0.6667, 0.4482], ["C", 0.3333, 0.0, 0.4482], ["C", 0.1667, 0.1667, 0.4482], ["C", 0.3333, 0.5, 0.4482], ["C", 0.5, 0.8333, 0.4482], ["C", 0.5, 0.3333, 0.4482], ["C", 0.6667, 0.6667, 0.4482], ["C", 0.8333, 0.0, 0.4482], ["C", 0.6667, 0.1667, 0.4482], ["C", 0.8333, 0.5, 0.4482], ["C", 0.0, 0.8333, 0.4482], ["C", 0.0, 0.3333, 0.4482], ["Si", 0.1667, 0.6667, 0.4093], ["Si", 0.3333, 0.0, 0.4093], ["Si", 0.1667, 0.1667, 0.4093], ["Si", 0.3333, 0.5, 0.4093], ["Si", 0.5, 0.8333, 0.4093], ["Si", 0.5, 0.3333, 0.4093], ["Si", 0.6667, 0.6667, 0.4093], ["Si", 0.8333, 0.0, 0.4093], ["Si", 0.6667, 0.1667, 0.4093], ["Si", 0.8333, 0.5, 0.4093], ["Si", 0.0, 0.8333, 0.4093], ["Si", 0.0, 0.3333, 0.4093], ["C", 1.0, 0.5, 0.3964], ["C", 0.1667, 0.8333, 0.3964], ["C", 0.0, 0.0, 0.3964], ["C", 0.1667, 0.3333, 0.3964], ["C", 0.3333, 0.6667, 0.3964], ["C", 0.3333, 0.1667, 0.3964], ["C", 0.5, 0.5, 0.3964], ["C", 0.6667, 0.8333, 0.3964], ["C", 0.5, 1.0, 0.3964], ["C", 0.6667, 0.3333, 0.3964], ["C", 0.8333, 0.6667, 0.3964], ["C", 0.8333, 0.1667, 0.3964], ["Si", 1.0, 0.5, 0.3574], ["Si", 0.1667, 0.8333, 0.3574], ["Si", 0.0, 0.0, 0.3574], ["Si", 0.1667, 0.3333, 0.3574], ["Si", 0.3333, 0.6667, 0.3574], ["Si", 0.3333, 0.1667, 0.3574], ["Si", 0.5, 0.5, 0.3574], ["Si", 0.6667, 0.8333, 0.3574], ["Si", 0.5, 1.0, 0.3574], ["Si", 0.6667, 0.3333, 0.3574], ["Si", 0.8333, 0.6667, 0.3574], ["Si", 0.8333, 0.1667, 0.3574], ["C", 0.1667, 0.6667, 0.3444], ["C", 0.3333, 0.0, 0.3444], ["C", 0.1667, 0.1667, 0.3444], ["C", 0.3333, 0.5, 0.3444], ["C", 0.5, 0.8333, 0.3444], ["C", 0.5, 0.3333, 0.3444], ["C", 0.6667, 0.6667, 0.3444], ["C", 0.8333, 0.0, 0.3444], ["C", 0.6667, 0.1667, 0.3444], ["C", 0.8333, 0.5, 0.3444], ["C", 0.0, 0.8333, 0.3444], ["C", 0.0, 0.3333, 0.3444], ["H", 0.1667, 0.6667, 0.3223], ["H", 0.3333, 0.0, 0.3223], ["H", 0.1667, 0.1667, 0.3223], ["H", 0.3333, 0.5, 0.3223], ["H", 0.5, 0.8333, 0.3223], ["H", 0.5, 0.3333, 0.3223], ["H", 0.6667, 0.6667, 0.3223], ["H", 0.8333, 0.0, 0.3223], ["H", 0.6667, 0.1667, 0.3223], ["H", 0.8333, 0.5, 0.3223], ["H", 0.0, 0.8333, 0.3223], ["H", 0.0, 0.3333, 0.3223], ["Si", 0.9973, 0.4968, 0.0007], ["Si", 0.1675, 0.8354, 0.008], ["Si", 0.0046, 0.0073, 0.9986], ["Si", 0.1731, 0.3408, 0.9997], ["Si", 0.3353, 0.6683, 0.0003], ["Si", 0.3366, 0.1765, 0.9985], ["Si", 0.5052, 0.5099, 0.9997], ["Si", 0.6692, 0.8366, 0.9996], ["Si", 0.5021, 0.002, 0.9978], ["Si", 0.6675, 0.3382, 0.9983], ["Si", 0.8329, 0.6705, 0.0011], ["Si", 0.8381, 0.1687, 0.9979], ["C", 0.1664, 0.6666, 0.0131], ["C", 0.336, 0.0043, 0.0119], ["C", 0.1694, 0.1713, 0.0126], ["C", 0.3361, 0.505, 0.0136], ["C", 0.5008, 0.8367, 0.0124], ["C", 0.503, 0.3386, 0.0125], ["C", 0.6703, 0.6731, 0.0141], ["C", 0.8365, 0.003, 0.0124], ["C", 0.6683, 0.169, 0.011], ["C", 0.8337, 0.5023, 0.013], ["C", 0.0021, 0.8385, 0.0132], ["C", 0.002, 0.3341, 0.013], ["Si", 0.1666, 0.6655, 0.0528], ["Si", 0.335, 0.0019, 0.0522], ["Si", 0.1671, 0.1681, 0.0514], ["Si", 0.3341, 0.5006, 0.0519], ["Si", 0.5009, 0.8341, 0.0515], ["Si", 0.5006, 0.3346, 0.0513], ["Si", 0.6667, 0.6675, 0.0521], ["Si", 0.8341, 0.001, 0.0513], ["Si", 0.6673, 0.1669, 0.0508], ["Si", 0.8322, 0.4993, 0.0518], ["Si", 0.9995, 0.8346, 0.0527], ["Si", 0.9997, 0.3324, 0.0517], ["C", 0.1667, 0.5, 0.0648], ["C", 0.3333, 0.8333, 0.0648], ["C", 0.1667, 1.0, 0.0648], ["C", 0.3333, 0.3333, 0.0648], ["C", 0.5, 0.6667, 0.0648], ["C", 0.5, 0.1667, 0.0648], ["C", 0.6667, 0.5, 0.0648], ["C", 0.8333, 0.8333, 0.0648], ["C", 0.6667, 1.0, 0.0648], ["C", 0.8333, 0.3333, 0.0648], ["C", 0.0, 0.6667, 0.0648], ["C", 0.0, 0.1667, 0.0648], ["Si", 0.1667, 0.5, 0.1038], ["Si", 0.3333, 0.8333, 0.1038], ["Si", 0.1667, 1.0, 0.1038], ["Si", 0.3333, 0.3333, 0.1038], ["Si", 0.5, 0.6667, 0.1038], ["Si", 0.5, 0.1667, 0.1038], ["Si", 0.6667, 0.5, 0.1038], ["Si", 0.8333, 0.8333, 0.1038], ["Si", 0.6667, 1.0, 0.1038], ["Si", 0.8333, 0.3333, 0.1038], ["Si", 0.0, 0.6667, 0.1038], ["Si", 0.0, 0.1667, 0.1038], ["C", 0.1667, 0.6667, 0.1168], ["C", 0.3333, 0.0, 0.1168], ["C", 0.1667, 0.1667, 0.1168], ["C", 0.3333, 0.5, 0.1168], ["C", 0.5, 0.8333, 0.1168], ["C", 0.5, 0.3333, 0.1168], ["C", 0.6667, 0.6667, 0.1168], ["C", 0.8333, 0.0, 0.1168], ["C", 0.6667, 0.1667, 0.1168], ["C", 0.8333, 0.5, 0.1168], ["C", 0.0, 0.8333, 0.1168], ["C", 0.0, 0.3333, 0.1168], ["Si", 0.1667, 0.6667, 0.1558], ["Si", 0.3333, 0.0, 0.1558], ["Si", 0.1667, 0.1667, 0.1558], ["Si", 0.3333, 0.5, 0.1558], ["Si", 0.5, 0.8333, 0.1558], ["Si", 0.5, 0.3333, 0.1558], ["Si", 0.6667, 0.6667, 0.1558], ["Si", 0.8333, 0.0, 0.1558], ["Si", 0.6667, 0.1667, 0.1558], ["Si", 0.8333, 0.5, 0.1558], ["Si", 0.0, 0.8333, 0.1558], ["Si", 0.0, 0.3333, 0.1558], ["C", 1.0, 0.5, 0.1686], ["C", 0.1667, 0.8333, 0.1686], ["C", 0.0, 0.0, 0.1686], ["C", 0.1667, 0.3333, 0.1686], ["C", 0.3333, 0.6667, 0.1686], ["C", 0.3333, 0.1667, 0.1686], ["C", 0.5, 0.5, 0.1686], ["C", 0.6667, 0.8333, 0.1686], ["C", 0.5, 1.0, 0.1686], ["C", 0.6667, 0.3333, 0.1686], ["C", 0.8333, 0.6667, 0.1686], ["C", 0.8333, 0.1667, 0.1686], ["Si", 1.0, 0.5, 0.2077], ["Si", 0.1667, 0.8333, 0.2077], ["Si", 0.0, 0.0, 0.2077], ["Si", 0.1667, 0.3333, 0.2077], ["Si", 0.3333, 0.6667, 0.2077], ["Si", 0.3333, 0.1667, 0.2077], ["Si", 0.5, 0.5, 0.2077], ["Si", 0.6667, 0.8333, 0.2077], ["Si", 0.5, 1.0, 0.2077], ["Si", 0.6667, 0.3333, 0.2077], ["Si", 0.8333, 0.6667, 0.2077], ["Si", 0.8333, 0.1667, 0.2077], ["C", 0.1667, 0.6667, 0.2207], ["C", 0.3333, 0.0, 0.2207], ["C", 0.1667, 0.1667, 0.2207], ["C", 0.3333, 0.5, 0.2207], ["C", 0.5, 0.8333, 0.2207], ["C", 0.5, 0.3333, 0.2207], ["C", 0.6667, 0.6667, 0.2207], ["C", 0.8333, 0.0, 0.2207], ["C", 0.6667, 0.1667, 0.2207], ["C", 0.8333, 0.5, 0.2207], ["C", 0.0, 0.8333, 0.2207], ["C", 0.0, 0.3333, 0.2207], ["H", 0.1667, 0.6667, 0.2427], ["H", 0.3333, 0.0, 0.2427], ["H", 0.1667, 0.1667, 0.2427], ["H", 0.3333, 0.5, 0.2427], ["H", 0.5, 0.8333, 0.2427], ["H", 0.5, 0.3333, 0.2427], ["H", 0.6667, 0.6667, 0.2427], ["H", 0.8333, 0.0, 0.2427], ["H", 0.6667, 0.1667, 0.2427], ["H", 0.8333, 0.5, 0.2427], ["H", 0.0, 0.8333, 0.2427], ["H", 0.0, 0.3333, 0.2427], ["O", 0.836, 0.1768, 0.7068], ["O", 0.5374, 0.7037, 0.6903], ["Ba", 0.3978, 0.5616, 0.7776], ["O", 0.5508, 0.9865, 0.8525], ["Ba", 0.8175, 0.8192, 0.9271], ["O", 0.0132, 0.1592, 0.7634], ["O", 0.8413, 0.686, 0.9682], ["O", 0.5546, 0.2971, 0.8387], ["O", 0.1588, 0.3494, 0.6503], ["O", 0.3689, 0.929, 0.714], ["O", 0.6506, 0.5759, 0.796], ["O", 0.4304, 0.2847, 0.65], ["O", 0.8875, 0.5093, 0.7153], ["O", 0.2371, 0.969, 0.8516], ["Ba", 0.7134, 0.5188, 0.637], ["O", 0.5457, 0.8473, 0.7571], ["O", 0.2615, 0.5674, 0.7279], ["O", 0.2051, 0.1036, 0.7014], ["Ba", 0.6011, 0.1242, 0.7439], ["O", 0.8486, 0.6785, 0.5987], ["Ba", 0.798, 0.8921, 0.775], ["O", 0.3089, 0.1651, 0.5978], ["O", 0.0533, 0.0863, 0.9081], ["In", 0.803, 0.3299, 0.6885], ["O", 0.697, 0.8436, 0.5998], ["In", 0.0518, 0.9335, 0.831], ["Ba", 0.9763, 0.9336, 0.6194], ["In", 0.3878, 0.1051, 0.6854], ["O", 0.8959, 0.4168, 0.6513], ["O", 0.2778, 0.6902, 0.8477], ["In", 0.0346, 0.2012, 0.9405], ["Ba", 0.9132, 0.9876, 0.6984], ["O", 0.0605, 0.6919, 0.9287], ["O", 0.3248, 0.6725, 0.9666], ["In", 0.1632, 0.5629, 0.9357], ["In", 0.4978, 0.8266, 0.9419], ["Ba", 0.69, 0.5702, 0.8547], ["O", 0.3303, 0.6724, 0.6014], ["O", 0.4402, 0.3766, 0.7521], ["O", 0.9218, 0.5382, 0.8348], ["Ba", 0.7537, 0.2492, 0.8227], ["Ba", 0.0696, 0.7125, 0.8779], ["O", 0.4937, 0.4964, 0.6006], ["In", 0.4621, 0.7797, 0.8761], ["Ba", 0.0735, 0.7714, 0.7052], ["O", 0.6391, 0.9142, 0.9075], ["Ba", 0.6647, 0.542, 0.7223], ["O", 0.449, 0.1538, 0.9031], ["O", 0.3414, 0.1787, 0.9656], ["O", 0.6461, 0.3179, 0.6002], ["O", 0.1849, 0.3559, 0.9663], ["Ba", 0.2264, 0.9787, 0.9326], ["O", 0.4397, 0.1178, 0.7852], ["Ba", 0.3064, 0.4019, 0.6947], ["O", 0.0641, 0.3746, 0.9131], ["In", 0.4368, 0.7722, 0.7187], ["O", 0.8479, 0.1696, 0.9642], ["In", 0.4633, 0.1418, 0.6214], ["In", 0.1011, 0.5158, 0.8318], ["O", 0.9953, 0.4905, 0.9673], ["O", 0.1189, 0.466, 0.7916], ["O", 0.3942, 0.9859, 0.6522], ["In", 0.9907, 0.3325, 0.6243], ["O", 0.4924, 0.9969, 0.9638], ["In", 0.0861, 0.2456, 0.8027], ["O", 0.7362, 0.3411, 0.778], ["Ba", 0.1379, 0.6958, 0.6342], ["O", 0.8435, 0.1612, 0.6002], ["O", 0.0948, 0.8717, 0.794], ["O", 0.7435, 0.5198, 0.9083], ["O", 0.1589, 0.8574, 0.5982], ["O", 0.4813, 0.5946, 0.8758], ["In", 0.4484, 0.11, 0.8624], ["O", 0.5015, 0.9988, 0.5986], ["Ba", 0.27, 0.3461, 0.8663], ["In", 0.5195, 0.3398, 0.7927], ["O", 0.0108, 0.0078, 0.9652], ["O", 0.5894, 0.2758, 0.6986], ["O", 0.3033, 0.3195, 0.8112], ["O", 0.515, 0.5331, 0.9674], ["Ba", 0.8981, 0.6103, 0.7818], ["O", 0.6766, 0.3503, 0.9645], ["O", 0.9503, 0.7992, 0.6613], ["O", 0.9098, 0.83, 0.8635], ["O", 0.0347, 0.305, 0.8431], ["Ba", 0.3411, 0.8806, 0.806], ["O", 0.9385, 0.0379, 0.8197], ["O", 0.0043, 0.4982, 0.5987], ["O", 0.6655, 0.8405, 0.9662], ["Ba", 0.2232, 0.0987, 0.756], ["In", 0.8559, 0.5376, 0.9436], ["Ba", 0.4724, 0.3888, 0.9289], ["O", 0.1461, 0.3108, 0.5966], ["Ba", 0.6852, 0.1859, 0.9253], ["O", 0.8891, 0.8049, 0.7349], ["In", 0.3129, 0.3425, 0.6231], ["Ba", 0.8663, 0.0502, 0.8707], ["O", 0.331, 0.7449, 0.9118], ["Ba", 0.5318, 0.837, 0.636], ["Ba", 0.0058, 0.3832, 0.7438]]}, "structure_after_r2scan": {"lattice_angstrom": [[9.228, 5.328, 0.0], [-9.228, 5.328, 0.0], [0.0, 0.0, 48.501]], "sites_fractional": [["Si", 0.998, 0.4992, 0.5655], ["Si", 0.167, 0.8372, 0.5655], ["Si", 0.9982, 0.0002, 0.5549], ["Si", 0.1615, 0.3331, 0.5632], ["Si", 0.3308, 0.666, 0.5676], ["Si", 0.3296, 0.1651, 0.5641], ["Si", 0.4979, 0.4996, 0.5664], ["Si", 0.6696, 0.8305, 0.5665], ["Si", 0.5003, 0.9981, 0.5655], ["Si", 0.6607, 0.3275, 0.5666], ["Si", 0.8304, 0.663, 0.5656], ["Si", 0.8328, 0.1659, 0.5663], ["C", 0.1653, 0.6681, 0.553], ["C", 0.3338, 0.0007, 0.552], ["C", 0.1659, 0.1675, 0.5505], ["C", 0.3315, 0.4999, 0.5528], ["C", 0.5007, 0.8309, 0.5534], ["C", 0.497, 0.3325, 0.5525], ["C", 0.6649, 0.6638, 0.5525], ["C", 0.8309, 0.9999, 0.5515], ["C", 0.6666, 0.165, 0.5527], ["C", 0.8295, 0.4962, 0.553], ["C", 0.9978, 0.8319, 0.5514], ["C", 0.9961, 0.3325, 0.5516], ["Si", 0.1672, 0.6671, 0.5139], ["Si", 0.3343, 0.0, 0.5133], ["Si", 0.1676, 0.1676, 0.5116], ["Si", 0.3334, 0.501, 0.5137], ["Si", 0.4997, 0.8321, 0.5141], ["Si", 0.5002, 0.3334, 0.5136], ["Si", 0.6653, 0.6652, 0.5137], ["Si", 0.8315, 0.9999, 0.5122], ["Si", 0.667, 0.167, 0.5137], ["Si", 0.8318, 0.4985, 0.5138], ["Si", 0.9994, 0.8318, 0.5121], ["Si", 0.9987, 0.3337, 0.5131], ["C", 0.1667, 0.5, 0.5002], ["C", 0.3333, 0.8333, 0.5002], ["C", 0.1667, 1.0, 0.5002], ["C", 0.3333, 0.3333, 0.5002], ["C", 0.5, 0.6667, 0.5002], ["C", 0.5, 0.1667, 0.5002], ["C", 0.6667, 0.5, 0.5002], ["C", 0.8333, 0.8333, 0.5002], ["C", 0.6667, 1.0, 0.5002], ["C", 0.8333, 0.3333, 0.5002], ["C", 0.0, 0.6667, 0.5002], ["C", 0.0, 0.1667, 0.5002], ["Si", 0.1667, 0.5, 0.4612], ["Si", 0.3333, 0.8333, 0.4612], ["Si", 0.1667, 1.0, 0.4612], ["Si", 0.3333, 0.3333, 0.4612], ["Si", 0.5, 0.6667, 0.4612], ["Si", 0.5, 0.1667, 0.4612], ["Si", 0.6667, 0.5, 0.4612], ["Si", 0.8333, 0.8333, 0.4612], ["Si", 0.6667, 1.0, 0.4612], ["Si", 0.8333, 0.3333, 0.4612], ["Si", 0.0, 0.6667, 0.4612], ["Si", 0.0, 0.1667, 0.4612], ["C", 0.1667, 0.6667, 0.4482], ["C", 0.3333, 0.0, 0.4482], ["C", 0.1667, 0.1667, 0.4482], ["C", 0.3333, 0.5, 0.4482], ["C", 0.5, 0.8333, 0.4482], ["C", 0.5, 0.3333, 0.4482], ["C", 0.6667, 0.6667, 0.4482], ["C", 0.8333, 0.0, 0.4482], ["C", 0.6667, 0.1667, 0.4482], ["C", 0.8333, 0.5, 0.4482], ["C", 0.0, 0.8333, 0.4482], ["C", 0.0, 0.3333, 0.4482], ["Si", 0.1667, 0.6667, 0.4093], ["Si", 0.3333, 0.0, 0.4093], ["Si", 0.1667, 0.1667, 0.4093], ["Si", 0.3333, 0.5, 0.4093], ["Si", 0.5, 0.8333, 0.4093], ["Si", 0.5, 0.3333, 0.4093], ["Si", 0.6667, 0.6667, 0.4093], ["Si", 0.8333, 0.0, 0.4093], ["Si", 0.6667, 0.1667, 0.4093], ["Si", 0.8333, 0.5, 0.4093], ["Si", 0.0, 0.8333, 0.4093], ["Si", 0.0, 0.3333, 0.4093], ["C", 1.0, 0.5, 0.3964], ["C", 0.1667, 0.8333, 0.3964], ["C", 0.0, 0.0, 0.3964], ["C", 0.1667, 0.3333, 0.3964], ["C", 0.3333, 0.6667, 0.3964], ["C", 0.3333, 0.1667, 0.3964], ["C", 0.5, 0.5, 0.3964], ["C", 0.6667, 0.8333, 0.3964], ["C", 0.5, 1.0, 0.3964], ["C", 0.6667, 0.3333, 0.3964], ["C", 0.8333, 0.6667, 0.3964], ["C", 0.8333, 0.1667, 0.3964], ["Si", 1.0, 0.5, 0.3574], ["Si", 0.1667, 0.8333, 0.3574], ["Si", 0.0, 0.0, 0.3574], ["Si", 0.1667, 0.3333, 0.3574], ["Si", 0.3333, 0.6667, 0.3574], ["Si", 0.3333, 0.1667, 0.3574], ["Si", 0.5, 0.5, 0.3574], ["Si", 0.6667, 0.8333, 0.3574], ["Si", 0.5, 1.0, 0.3574], ["Si", 0.6667, 0.3333, 0.3574], ["Si", 0.8333, 0.6667, 0.3574], ["Si", 0.8333, 0.1667, 0.3574], ["C", 0.1667, 0.6667, 0.3444], ["C", 0.3333, 0.0, 0.3444], ["C", 0.1667, 0.1667, 0.3444], ["C", 0.3333, 0.5, 0.3444], ["C", 0.5, 0.8333, 0.3444], ["C", 0.5, 0.3333, 0.3444], ["C", 0.6667, 0.6667, 0.3444], ["C", 0.8333, 0.0, 0.3444], ["C", 0.6667, 0.1667, 0.3444], ["C", 0.8333, 0.5, 0.3444], ["C", 0.0, 0.8333, 0.3444], ["C", 0.0, 0.3333, 0.3444], ["H", 0.1667, 0.6667, 0.3223], ["H", 0.3333, 0.0, 0.3223], ["H", 0.1667, 0.1667, 0.3223], ["H", 0.3333, 0.5, 0.3223], ["H", 0.5, 0.8333, 0.3223], ["H", 0.5, 0.3333, 0.3223], ["H", 0.6667, 0.6667, 0.3223], ["H", 0.8333, 0.0, 0.3223], ["H", 0.6667, 0.1667, 0.3223], ["H", 0.8333, 0.5, 0.3223], ["H", 0.0, 0.8333, 0.3223], ["H", 0.0, 0.3333, 0.3223], ["Si", 0.9967, 0.4944, 0.0016], ["Si", 0.1666, 0.8334, 0.0079], ["Si", 0.003, 0.0048, 0.9989], ["Si", 0.1714, 0.3389, 0.9998], ["Si", 0.3352, 0.6672, 0.0012], ["Si", 0.3349, 0.1736, 0.9984], ["Si", 0.5036, 0.5071, 0.9991], ["Si", 0.669, 0.8346, 0.9998], ["Si", 0.5012, 0.9994, 0.9979], ["Si", 0.666, 0.3348, 0.9987], ["Si", 0.8319, 0.6673, 0.0011], ["Si", 0.8366, 0.1669, 0.9983], ["C", 0.1656, 0.6651, 0.0135], ["C", 0.3352, 0.0026, 0.0118], ["C", 0.1684, 0.1697, 0.0125], ["C", 0.3354, 0.5027, 0.0135], ["C", 0.5011, 0.8352, 0.0127], ["C", 0.5014, 0.3365, 0.0123], ["C", 0.669, 0.6702, 0.0138], ["C", 0.8356, 0.0014, 0.0125], ["C", 0.6673, 0.1669, 0.0111], ["C", 0.8328, 0.5001, 0.0132], ["C", 0.0007, 0.8361, 0.0131], ["C", 0.0012, 0.3318, 0.0134], ["Si", 0.1663, 0.6655, 0.053], ["Si", 0.3345, 0.0012, 0.0522], ["Si", 0.1669, 0.1679, 0.0514], ["Si", 0.3341, 0.5001, 0.0519], ["Si", 0.5011, 0.8339, 0.0516], ["Si", 0.5001, 0.3343, 0.0512], ["Si", 0.6664, 0.6667, 0.0519], ["Si", 0.834, 0.0007, 0.0514], ["Si", 0.667, 0.1663, 0.0509], ["Si", 0.8319, 0.4989, 0.0519], ["Si", 0.9993, 0.8341, 0.0527], ["Si", 0.9996, 0.3318, 0.0518], ["C", 0.1667, 0.5, 0.0648], ["C", 0.3333, 0.8333, 0.0648], ["C", 0.1667, 1.0, 0.0648], ["C", 0.3333, 0.3333, 0.0648], ["C", 0.5, 0.6667, 0.0648], ["C", 0.5, 0.1667, 0.0648], ["C", 0.6667, 0.5, 0.0648], ["C", 0.8333, 0.8333, 0.0648], ["C", 0.6667, 1.0, 0.0648], ["C", 0.8333, 0.3333, 0.0648], ["C", 0.0, 0.6667, 0.0648], ["C", 0.0, 0.1667, 0.0648], ["Si", 0.1667, 0.5, 0.1038], ["Si", 0.3333, 0.8333, 0.1038], ["Si", 0.1667, 1.0, 0.1038], ["Si", 0.3333, 0.3333, 0.1038], ["Si", 0.5, 0.6667, 0.1038], ["Si", 0.5, 0.1667, 0.1038], ["Si", 0.6667, 0.5, 0.1038], ["Si", 0.8333, 0.8333, 0.1038], ["Si", 0.6667, 1.0, 0.1038], ["Si", 0.8333, 0.3333, 0.1038], ["Si", 0.0, 0.6667, 0.1038], ["Si", 0.0, 0.1667, 0.1038], ["C", 0.1667, 0.6667, 0.1168], ["C", 0.3333, 0.0, 0.1168], ["C", 0.1667, 0.1667, 0.1168], ["C", 0.3333, 0.5, 0.1168], ["C", 0.5, 0.8333, 0.1168], ["C", 0.5, 0.3333, 0.1168], ["C", 0.6667, 0.6667, 0.1168], ["C", 0.8333, 0.0, 0.1168], ["C", 0.6667, 0.1667, 0.1168], ["C", 0.8333, 0.5, 0.1168], ["C", 0.0, 0.8333, 0.1168], ["C", 0.0, 0.3333, 0.1168], ["Si", 0.1667, 0.6667, 0.1558], ["Si", 0.3333, 0.0, 0.1558], ["Si", 0.1667, 0.1667, 0.1558], ["Si", 0.3333, 0.5, 0.1558], ["Si", 0.5, 0.8333, 0.1558], ["Si", 0.5, 0.3333, 0.1558], ["Si", 0.6667, 0.6667, 0.1558], ["Si", 0.8333, 0.0, 0.1558], ["Si", 0.6667, 0.1667, 0.1558], ["Si", 0.8333, 0.5, 0.1558], ["Si", 0.0, 0.8333, 0.1558], ["Si", 0.0, 0.3333, 0.1558], ["C", 1.0, 0.5, 0.1686], ["C", 0.1667, 0.8333, 0.1686], ["C", 0.0, 0.0, 0.1686], ["C", 0.1667, 0.3333, 0.1686], ["C", 0.3333, 0.6667, 0.1686], ["C", 0.3333, 0.1667, 0.1686], ["C", 0.5, 0.5, 0.1686], ["C", 0.6667, 0.8333, 0.1686], ["C", 0.5, 1.0, 0.1686], ["C", 0.6667, 0.3333, 0.1686], ["C", 0.8333, 0.6667, 0.1686], ["C", 0.8333, 0.1667, 0.1686], ["Si", 1.0, 0.5, 0.2077], ["Si", 0.1667, 0.8333, 0.2077], ["Si", 0.0, 0.0, 0.2077], ["Si", 0.1667, 0.3333, 0.2077], ["Si", 0.3333, 0.6667, 0.2077], ["Si", 0.3333, 0.1667, 0.2077], ["Si", 0.5, 0.5, 0.2077], ["Si", 0.6667, 0.8333, 0.2077], ["Si", 0.5, 1.0, 0.2077], ["Si", 0.6667, 0.3333, 0.2077], ["Si", 0.8333, 0.6667, 0.2077], ["Si", 0.8333, 0.1667, 0.2077], ["C", 0.1667, 0.6667, 0.2207], ["C", 0.3333, 0.0, 0.2207], ["C", 0.1667, 0.1667, 0.2207], ["C", 0.3333, 0.5, 0.2207], ["C", 0.5, 0.8333, 0.2207], ["C", 0.5, 0.3333, 0.2207], ["C", 0.6667, 0.6667, 0.2207], ["C", 0.8333, 0.0, 0.2207], ["C", 0.6667, 0.1667, 0.2207], ["C", 0.8333, 0.5, 0.2207], ["C", 0.0, 0.8333, 0.2207], ["C", 0.0, 0.3333, 0.2207], ["H", 0.1667, 0.6667, 0.2427], ["H", 0.3333, 0.0, 0.2427], ["H", 0.1667, 0.1667, 0.2427], ["H", 0.3333, 0.5, 0.2427], ["H", 0.5, 0.8333, 0.2427], ["H", 0.5, 0.3333, 0.2427], ["H", 0.6667, 0.6667, 0.2427], ["H", 0.8333, 0.0, 0.2427], ["H", 0.6667, 0.1667, 0.2427], ["H", 0.8333, 0.5, 0.2427], ["H", 0.0, 0.8333, 0.2427], ["H", 0.0, 0.3333, 0.2427], ["O", 0.8274, 0.1425, 0.7072], ["O", 0.5688, 0.7446, 0.6886], ["Ba", 0.3945, 0.5188, 0.7766], ["O", 0.5275, 0.9328, 0.8522], ["Ba", 0.8167, 0.8117, 0.9278], ["O", 0.0146, 0.1179, 0.7643], ["O", 0.8399, 0.6779, 0.9679], ["O", 0.5402, 0.2494, 0.8413], ["O", 0.1531, 0.3371, 0.6499], ["O", 0.3397, 0.8745, 0.7156], ["O", 0.624, 0.5116, 0.7997], ["O", 0.4276, 0.2856, 0.6501], ["O", 0.8684, 0.4683, 0.7161], ["O", 0.2241, 0.9018, 0.8521], ["Ba", 0.7155, 0.5122, 0.6366], ["O", 0.5351, 0.81, 0.7584], ["O", 0.2834, 0.5197, 0.7266], ["O", 0.194, 0.0526, 0.7031], ["Ba", 0.5926, 0.0891, 0.7458], ["O", 0.8473, 0.6752, 0.5985], ["Ba", 0.7911, 0.8602, 0.7745], ["O", 0.3069, 0.1634, 0.5979], ["O", 0.0354, 0.0773, 0.9077], ["In", 0.791, 0.2932, 0.6887], ["O", 0.7005, 0.8424, 0.5992], ["In", 0.0407, 0.8731, 0.8316], ["Ba", 0.9726, 0.9254, 0.6194], ["In", 0.3738, 0.0486, 0.6884], ["O", 0.8816, 0.3912, 0.6523], ["O", 0.2566, 0.6089, 0.8507], ["In", 0.0274, 0.1919, 0.9413], ["Ba", 0.8371, 0.9113, 0.6972], ["O", 0.0592, 0.6826, 0.9298], ["O", 0.3253, 0.673, 0.9676], ["In", 0.1647, 0.5522, 0.9384], ["In", 0.4982, 0.8203, 0.9424], ["Ba", 0.6756, 0.5222, 0.8567], ["O", 0.3267, 0.6659, 0.6011], ["O", 0.424, 0.3084, 0.7564], ["O", 0.8991, 0.4932, 0.8333], ["Ba", 0.7278, 0.1968, 0.8208], ["Ba", 0.0532, 0.6501, 0.8797], ["O", 0.4961, 0.4996, 0.6003], ["In", 0.4538, 0.7436, 0.878], ["Ba", 0.0396, 0.7327, 0.7044], ["O", 0.6352, 0.8985, 0.9076], ["Ba", 0.6334, 0.4765, 0.7235], ["O", 0.4361, 0.1242, 0.9032], ["O", 0.3367, 0.1725, 0.9654], ["O", 0.6421, 0.3132, 0.6001], ["O", 0.18, 0.3536, 0.9661], ["Ba", 0.2207, 0.963, 0.9337], ["O", 0.4479, 0.0767, 0.79], ["Ba", 0.2683, 0.3201, 0.6929], ["O", 0.0681, 0.3719, 0.9132], ["In", 0.4299, 0.7368, 0.7192], ["O", 0.8449, 0.1668, 0.9645], ["In", 0.4583, 0.139, 0.6221], ["In", 0.0754, 0.4711, 0.8282], ["O", 0.9949, 0.4838, 0.9682], ["O", 0.1319, 0.4315, 0.7907], ["O", 0.3832, 0.9692, 0.6509], ["In", 0.9864, 0.3251, 0.6237], ["O", 0.4908, 0.9913, 0.9639], ["In", 0.0769, 0.2017, 0.8039], ["O", 0.7805, 0.2947, 0.7747], ["Ba", 0.1419, 0.6925, 0.6333], ["O", 0.8404, 0.1548, 0.5998], ["O", 0.0872, 0.8114, 0.7946], ["O", 0.7457, 0.4642, 0.908], ["O", 0.1573, 0.855, 0.5983], ["O", 0.487, 0.5693, 0.883], ["In", 0.4271, 0.0605, 0.8637], ["O", 0.4979, 0.9976, 0.5989], ["Ba", 0.2312, 0.3459, 0.8728], ["In", 0.4727, 0.2809, 0.8], ["O", 0.0078, 0.0032, 0.9653], ["O", 0.5731, 0.2254, 0.6998], ["O", 0.2856, 0.274, 0.8168], ["O", 0.5109, 0.5274, 0.9665], ["Ba", 0.8667, 0.5579, 0.7812], ["O", 0.6739, 0.344, 0.9649], ["O", 0.9257, 0.7729, 0.6611], ["O", 0.9005, 0.7827, 0.8648], ["O", 0.9985, 0.2572, 0.8409], ["Ba", 0.3339, 0.8256, 0.8077], ["O", 0.9398, 0.9873, 0.8194], ["O", 0.9998, 0.4937, 0.599], ["O", 0.6677, 0.8384, 0.9664], ["Ba", 0.2101, 0.0412, 0.7568], ["In", 0.8552, 0.5254, 0.9446], ["Ba", 0.4765, 0.3759, 0.9289], ["O", 0.1461, 0.3122, 0.5964], ["Ba", 0.682, 0.1789, 0.9248], ["O", 0.8468, 0.7411, 0.7358], ["In", 0.315, 0.3454, 0.6221], ["Ba", 0.8476, 0.0005, 0.8683], ["O", 0.3269, 0.7252, 0.9126], ["Ba", 0.531, 0.8295, 0.634], ["Ba", 0.0033, 0.3424, 0.7433]]}, "definitions": "The barrier for holes is the channel's valence edge less the insulator's, and that for electrons is the insulator's conduction edge less the channel's. By our own rule, the glass's valence edge passes over one filled level for every 20 anions, which in oxides usually puts it 0.2 to 0.7 eV under the highest, and with nitrogen can put it further. Its conduction edge passes over up to as many empty levels that are spread over fewer than ten atoms.", "run_times": ["r²SCAN and HSE06 on the channel's crystal (8 atoms): 8 s on 16 vCPUs (Intel Xeon).", "melt, quench and vibrations of the glass with PET-MAD, 6 runs (99 atoms): 694 to 1,998 s each on 4 vCPUs (AMD EPYC, Intel Xeon).", "r²SCAN relaxation of the glass in the DFT code, 6 runs (99 atoms): 405 to 1,136 s each on 16 vCPUs (Intel Xeon).", "levels of the glass in the DFT code, once with HSE06 and twice with dielectric-dependent PBE0, 6 runs (99 atoms): 442 to 890 s each on 16 vCPUs (Intel Xeon).", "melt and quench of the insulator on the channel with PET-MAD, 10 runs (268 atoms): 1,232 to 2,537 s each on 16 vCPUs (AMD EPYC).", "r²SCAN relaxation of the stack in the DFT code, 10 runs (364 atoms): 293 to 583 s each on 16 vCPUs (Intel Xeon)."]}